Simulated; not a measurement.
{"formula": "MgP6N12H4", "space_group": "Cmce", "property": "spin–orbit splittings at the band edges", "method": {"name": "r²SCAN with spin–orbit coupling", "program": "dft", "known_error": "In our tests on 11 semiconductors with no atom heavier than tellurium, r²SCAN's split-off energies were typically 5% under the measured ones (in Carrier and Wei, arXiv:cond-mat/0403409), while its gaps are usually too narrow, and its spin splittings have had only one test against measurement (Sakano et al., arXiv:1205.3005)."}, "notes": ["The bands, and so the gap, were made self-consistent with spin–orbit coupling, with no atom moved.", "The crystal has an inversion, which with time reversal keeps every level twofold, so no band's spins are split.", "Coordinates of k are in the reciprocal axes of the conventional cell.", "The remaining notes are on the crystal's structure and ground state.", "The gap in r²SCAN is typically 20 to 30% too narrow, by our tests."], "structure": {"cell": {"a": 8.441, "b": 4.838, "c": 21.483}, "sites": [["Mg", "4a", 0, 0, 0], ["P", "8f", 0, 0.0965, 0.2889], ["P", "16g", 0.1646, 0.0041, 0.413], ["N", "8f", 0, 0.0772, 0.774], ["N", "8f", 0, 0.13, 0.4377], ["N", "16g", 0.1525, 0.0212, 0.3343], ["N", "16g", 0.1844, 0.1844, 0.0658], ["H", "16g", 0.2398, 0.0154, 0.1872]], "relaxed_in": "r²SCAN", "starting_structure": "a calculated one from the Materials Project"}, "values": {"r²SCAN_gap_without_the_coupling_eV": 4.73, "r²SCAN_gap_with_the_coupling_eV": 4.73, "valence_top_at": "near k = (0.01, 0.64, 0)", "conduction_bottom_at": "Γ", "valence_spin_splitting_meV": 0, "valence_spin_splitting_coefficient_α_eV_Å": 0, "conduction_spin_splitting_meV": 0, "conduction_spin_splitting_coefficient_α_eV_Å": 0}, "ground_state": {"method": "r²SCAN", "program": "dft", "energy_above_hull_meV_per_atom": 0, "magnetic_order": "none"}, "notes_on_the_results": {"notes": ["Without the coupling, neither edge is a threefold level that lies clear of the other bands, so no split-off energy is given."]}, "run_times": {"this_property": ["r²SCAN+SOC single point with band energies (46 atoms, 24 k-points, with a search for the band edges over many further k-points): 34 s on 16 vCPUs (AMD EPYC)."]}}